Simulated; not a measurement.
{"formula": "PdIrO4", "space_group": "P2/m", "property": "plasma frequency and Fermi velocity", "method": {"name": "r²SCAN", "program": "The DFT code and BoltzTraP2 26.3.1", "known_error": "In our tests on 28 metals, its plasma frequencies missed the measured ones by 13% in the median and were mostly too high, most of all in the magnets Fe and FeSn, at 1.7 and 2.6 times the measured."}, "notes": ["The sums over the Fermi surface are at 300 K, without spin–orbit coupling. The plasma frequency is Drude's, unscreened. All electrons are taken to have one mean free path λ, which isn't calculated. Correlations that make electrons heavier are left out.", "These are the figures of the magnetic order that is given, and can change much with that order.", "The remaining notes are on the crystal's structure and ground state.", "Without a U, r²SCAN can turn an insulating oxide or halide with moments into a metal.", "The magnetic orders were compared without spin–orbit coupling, which is strong on Ir, and can change which is lowest.", "r²SCAN can give a metal moments that are too large, or that the real one lacks, and can choose the wrong order."], "caution": "Some of these results are doubtful; see the notes after them.", "structure": {"cell": {"a": 4.431, "b": 3.162, "c": 4.568, "beta": 90.34}, "sites": [["Pd", "1a", 0, 0, 0], ["Ir", "1h", 0.5, 0.5, 0.5], ["O", "2m", 0.2841, 0, 0.6617], ["O", "2n", 0.2284, 0.5, 0.1719]], "relaxed_in": "r²SCAN", "starting_structure": "a calculated one, made by putting other elements into a structure from the Materials Project or the Crystallography Open Database and relaxing it with the learned potential PET-OMat"}, "values": {"plasma_frequency_eV": 1.7, "rms_fermi_velocity_1e5_m_per_s": 2.66, "resistivity_times_mean_free_path_1e-16_ohm_m2": 50.3, "lowest_plasma_frequency_eV": 0.59, "highest_plasma_frequency_eV": 2.22, "resistivity_times_mean_free_path_along_best_axis_1e-16_ohm_m2": 32.3, "resistivity_times_mean_free_path_along_worst_axis_1e-16_ohm_m2": 258}, "ground_state": {"method": "r²SCAN", "program": "dft", "energy_above_hull_meV_per_atom": 0, "magnetic_order": "antiferromagnetic"}, "notes_on_the_results": {"notes": ["The plasma frequency is 2.22 eV along b, 1.85 at 8° from [101] and 0.59 at 6° from [10−1], with a root mean square of 1.70. On their own k-mesh, these sums have 0.17 states per eV and atom at the Fermi level.", "The resistivity times λ is 32.3 × 10⁻¹⁶ Ω m² along b, 40.3 at 10° from [101] and 258 at 8° from [10−1], with a harmonic mean of 50.3.", "These figures aren't quite converged: between the two densest k-meshes that were used, the lowest, the middle and the highest plasma frequency differ by 0.02, 0.06 and 0.11 eV, and their root mean square by 4%.", "A check of the slopes at some points suggests that the interpolation makes the plasma frequency about 4% too low.", "The remaining notes are on the crystal's structure and ground state.", "The crystal's relaxation began in space group Cmmm with 6 atoms in the primitive cell, and didn't keep that symmetry.", "Against the structure on which the magnetic orders were first compared, the lowest one's relaxation strains the crystal by up to 1.6% and shifts atoms by up to 0.18 Å.", "Spin–orbit coupling takes the ground state's density of states at the Fermi level from 0.18 to 0.28 per eV per atom."]}, "run_times": {"this_property": ["r²SCAN single point with band energies, 25 runs (12 atoms, 640 k-points, spin-polarised): from 21 s (bands at 160 k-points) to 38 s (bands at 737 k-points) on 16 vCPUs (AMD EPYC), summing to 13 min.", "BoltzTraP2, band interpolation and Boltzmann transport, 3 runs (12 atoms, 8 bands): from 3 s (160 irreducible k-points) to 7 s (1,136 irreducible k-points) on 4 vCPUs (AMD EPYC), summing to 13 s.", "BoltzTraP2, band interpolation and Boltzmann transport, 2 runs (12 atoms, 8 bands): 48 s (3,248 irreducible k-points) and 3.3 min (8,841 irreducible k-points) on 32 vCPUs.", "Together these used 5.8 vCPU-hours."]}}